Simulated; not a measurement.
{"formula": "YSc3Au4", "space_group": "R-3m", "property": "electric field gradients and quadrupole couplings", "method": {"name": "r²SCAN", "program": "dft", "known_error": "These runs use's own PAW data, which differ from the ground state's."}, "notes": ["The gradients are for atoms at rest. Vzz is the tensor's principal value of largest size. A coupling is the size of eQVzz/h, for the isotope's tabulated quadrupole moment Q (Stone, IAEA, INDC(NDS)-0833, 2021). A site's number counts its element's sites in the structure's order.", "Spin–orbit coupling is left out, which can move the gradients at and beside Au. In our tests it moved some heavy elements' by next to nothing, and Bi's in Bi₂Se₃ by over half."], "caution": "Some of these results are doubtful; see the notes after them.", "values": {"sites": {"Y": {"Vzz_1e21_V_per_m2": -2.45, "asymmetry": 0.0}, "Sc1": {"Vzz_1e21_V_per_m2": -1.02, "asymmetry": 0.0, "isotope": "45Sc", "quadrupole_coupling_size_MHz": 5.45, "highest_NQR_line_MHz": 1.17}, "Sc2": {"Vzz_1e21_V_per_m2": 1.76, "asymmetry": 0.0, "isotope": "45Sc", "quadrupole_coupling_size_MHz": 9.36, "highest_NQR_line_MHz": 2.01}, "Au1": {"Vzz_1e21_V_per_m2": 0.09, "asymmetry": 0.0, "Vzz_axis": "along c (along its bonds to Sc and Y)", "isotope": "197Au", "quadrupole_coupling_size_MHz": 1.13, "highest_NQR_line_MHz": 0.564}, "Au2": {"Vzz_1e21_V_per_m2": 1.11, "asymmetry": 0.0, "Vzz_axis": "along c (towards a neighbouring Sc)", "isotope": "197Au", "quadrupole_coupling_size_MHz": 14.6, "highest_NQR_line_MHz": 7.32}}}, "structure": {"cell": {"a": 4.808, "c": 24.47}, "sites": [["Y", "3a", 0, 0, 0], ["Sc", "3b", 0, 0, 0.5], ["Sc", "6c", 0, 0, 0.2469], ["Au", "6c", 0, 0, 0.1265], ["Au", "6c", 0, 0, 0.3856]], "relaxed_in": "r²SCAN", "starting_structure": "a calculated one from the Alexandria database"}, "ground_state": {"method": "r²SCAN", "program": "dft", "energy_above_hull_meV_per_atom": 24, "magnetic_order": "none"}, "notes_on_the_results": {"notes": ["At Au1, a coarser mesh of k-points changes the gradient by 18%.", "At Au2, a coarser mesh of k-points changes the gradient by 17%.", "By Löwdin's projections in the DFT code, Au1's d orbitals hold 9.60 electrons, and dxy + dx²−y² − (dxz + dyz)/2 − dz² is 0.00, with z along the axis of Vzz; Au2's d orbitals hold 9.59 electrons, and dxy + dx²−y² − (dxz + dyz)/2 − dz² is −0.01, with z along the axis of Vzz. These counts move charge from anions to cations, so they compare only between sites with like neighbours, and to about 0.03 electron. A positive imbalance makes Vzz more positive, but uneven p orbitals, which aren't counted, often outweigh it.", "The gradient at Au1 and Au2 is less sure than the known error says. Those of linear gold(I) were 11 to 38% too small, and those of square-planar gold(III) up to 1.9 mm/s off, most of all where the measured one is near zero.", "At Y, Sc1 and Sc2, a coarser mesh of k-points may change the gradient by up to a quarter, or by 0.04 × 10²¹ V/m² where it is small."]}, "run_times": {"this_property": ["r²SCAN single point with electric field gradients (8 atoms, 2,916 k-points): 1.8 min on 4 vCPUs (Intel Xeon).", "r²SCAN single point with electric field gradients on a coarser k-mesh as a check (8 atoms, 1,323 k-points): 34 s on 4 vCPUs (Intel Xeon).", "r²SCAN single point (8 atoms, 500 k-points): 20 s on 4 vCPUs (AMD EPYC).", "Together these used 11 vCPU-minutes."]}}